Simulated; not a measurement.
{"compound": "Bi(C9H15N2Si)3", "formula": "C27H45BiN6Si3", "g_per_mol": 746.9, "ligands_with_charges_guessed_from_their_bond_lengths": {"C9H15N2Si": "Cc1cccc([N-][Si](C)(C)C)n1, bound by 2 N"}, "crystal": "The start is a measured structure (at 293 K, Raston et al., 2000, doi:10.1039/a909338i; COD 7009213). As it's used here, it's in P-1 and is made of molecules, with 2 C27H45BiN6Si3 in a primitive cell.", "method": "Plane-wave PAW DFT in VASP 6.6.1, at 520 eV, without spin–orbit coupling. rev-vdW-DF2 relaxed the crystal, with its cell and in its starting symmetry unless a mode at Γ proved clearly unstable, and the free molecule. r²SCAN-D4, r²SCAN+rVV10 and, in all but the dearest crystals, PBE0-D4 are single points on those structures. The compound is taken to stay this crystal and to evaporate whole: melting, other crystal forms, the loss of a ligand and decomposition weren't calculated, so a value doesn't show that it can be sublimed. Each molecule is in a cube that keeps it over 9 Å from its images, with a dipole correction. The crystal's k-mesh is 2×2×1 for its energies, in a primitive cell of 11.3×11.7×14.6 Å, and repeats over at least 10.5 Å for its relaxation. PBE0's exact exchange is cut off at 7 Å in both phases. No larger or smaller molecule was tried in the vapour. Every method shares rev-vdW-DF2's harmonic vibrations. The crystal has no thermal expansion or disorder, which overstates the entropy of sublimation and the pressure. The gas is ideal, with one conformer and any mirror image. Above its melting point the real pressure is the liquid's, which is lower. The vibrations come from finite differences, of 0.007 Å in the gas and 0.007 Å in the crystal, in a cell of 164 atoms at one k-point, with Phonopy and no dipole–dipole correction. Imaginary modes count as real, and none as under 8 cm⁻¹. By our own approximation, each group that can turn has a weak further spring, so that its entropy tends to a free rotor's and doesn't grow without limit.", "known_errors": ["In a check against measurements, rev-vdW-DF2 met our marks for enthalpies and temperatures, but missed our mark for changes between like compounds. They're mostly halides, carbonyls, cyclopentadienyls and β-diketonates, with no amide or alkoxide. Some vibrations, single points and gases' shapes were redone after its first scores.", "On 69 measured crystals the enthalpy's mean error was 13% in rev-vdW-DF2, 13% in r²SCAN-D4, 19% in r²SCAN+rVV10 and 11% in PBE0-D4, with biases of +8%, +3%, +17% and +3%. Part of that is the measurements', as two of one compound differ by 13% on average, in the 39 that have several. In rev-vdW-DF2 the change between 92 like pairs was off by 14 kJ/mol (81% of its mean size), with the right sign in 40 of the 53 changes of 10 kJ/mol or more.", "On 29, the kelvins at which a measured pressure is reached were off by 8%, 12%, 8% and 12%, in that order of methods, and the pressures by a mean 1.0, 1.6, 1.0 and 1.7 powers of ten. For the 16 metal-organics, hypothetical packings included, log10 of the calculated pressure over the measured one averaged +1.2, +1.9, +0.1 and +2.4, and 9 M(acac)3's entropies of sublimation were 12 to 20% too high, which r²SCAN+rVV10's high enthalpies offset.", "Hypothetical packings were off by 24% in 25 enthalpies and 15% in 6 temperatures, in rev-vdW-DF2. The worst temperature, ZrBr4's, was off by -44%.", "A second DFT program, our DFT code, repeated 44 early crystals' static energies on the same structures. It differed by a mean 1.5% in r²SCAN+rVV10, but was always lower in rev-vdW-DF2: by 4 to 7% for compounds with carbon, and by up to 18% for halides.", "In small crystals, 680 eV (six tested) or finer grids (five) moved the static energies by 0.6% at most. Another 3 Å on the least vacuum and the mesh's least repeat (eleven) moved them by up to 0.3%, or 2% in SbI3. A larger cell for the vibrations moved six crystals' entropies by up to 1.6%, and their lowest optical modes by up to 7%, but in 39 whose first cell had forces of over 0.04 eV/Å it moved the entropy by up to 6%, and in 17 of those a low mode by 10 to 58%. ", "For a random 30 early molecules of over 35 atoms, a longer search of the gas's shapes, from another seed, gained at most 0.6 kJ/mol (0.3% of the static energy). "], "spin": {"net_unpaired_electrons": "0", "about": "No other spin of the crystal's own molecule was calculated."}, "sublimation": [{"change": "Bi(C9H15N2Si)3, crystal → Bi(C9H15N2Si)3, gas", "static_energy_kJ_per_mol": {"rev-vdW-DF2": 174.6, "r²SCAN-D4": 159.8, "r²SCAN+rVV10": 179.8, "PBE0-D4": 156.0, "range": "23.8 kJ/mol, 14% of their mean size"}, "enthalpy_at_298_K_kJ_per_mol": {"rev-vdW-DF2": 171.0, "r²SCAN-D4": 156.1, "r²SCAN+rVV10": 176.2, "PBE0-D4": 152.4, "range": "23.8 kJ/mol, 15% of their mean size"}, "entropy_at_298_K_and_1_bar_J_per_mol_K": 282, "zero_point_change_kJ_per_mol": -3.3}], "vapour_pressure_over_the_crystal": {"°C": [25, 200, 250, 300], "log10_Pa": {"r²SCAN-D4": [-7.6, 2.4, 4.0, 5.3], "r²SCAN+rVV10": [-11.2, 0.2, 2.0, 3.5], "PBE0-D4": [-7.0, 2.8, 4.3, 5.6]}, "K_at_which_it_is_133_Pa_(1_Torr)": {"rev-vdW-DF2": 512, "r²SCAN-D4": 466, "r²SCAN+rVV10": 528, "PBE0-D4": 455, "range": "73 K, 15% of their mean size"}}, "parts_of_the_first_static_energy_kJ_per_mol": {"parting_the_rigid_molecules_in_rev-vdW-DF2": 181.1, "their_relaxing_in_the_gas_in_rev-vdW-DF2": -6.5, "the_D4_term_of_r²SCAN-D4": 117.8, "the_D4_term_of_PBE0-D4": 188.3}, "in_rev-vdW-DF2": {"mean_bonds_Å": {"measured": {"Bi–N": 2.461}, "relaxed_crystal": {"Bi–N": 2.469}, "gas": {"Bi–N": 2.473}}, "crystal": {"density_g_per_cm3": 1.536, "short_contacts_between_molecules_Å": {"C···H": 2.69, "H···H": 2.14, "N···H": 2.74}, "lowest_optical_modes_at_Γ_cm-1": "25 28 30 34 35 38 40 44 45 48 51 54", "space_group": "P-1", "hall_symbol": "-P 1", "cell_Å_and_degrees": [11.27, 11.696, 14.571, 105.08, 93.961, 116.869], "fractional_sites": "Bi 0.8706 0.8525 0.8189; Si 0.6347 0.4722 0.7172; Si 0.5922 0.8797 0.6822; Si 0.0106 0.8106 0.5932; N 0.6647 0.8031 0.9047; N 0.9932 0.0782 0.7802; N 0.9968 0.7201 0.8389; N 0.6825 0.6385 0.7896; N 0.7633 0.9321 0.7288; N 0.9778 0.7813 0.7038; C 0.4471 0.6212 0.9579; C 0.9782 0.2915 0.7446; C 0.1984 0.6581 0.7951; C 0.5074 0.5733 0.8894; C 0.8593 0.1703 0.7281; C 0.1467 0.7047 0.7331; C 0.4952 0.7607 0.9999; C 0.1053 0.3057 0.7781; C 0.1486 0.6418 0.8791; C 0.6172 0.6680 0.8598; C 0.8682 0.0594 0.7441; C 0.0412 0.7353 0.7557; C 0.6083 0.8496 0.9727; C 0.1080 0.1962 0.7976; C 0.0479 0.6763 0.8995; C 0.6770 0.0007 0.0194; C 0.2372 0.2048 0.8424; C 0.9935 0.6715 0.9905; C 0.4481 0.3773 0.6549; C 0.6663 0.3748 0.7919; C 0.7314 0.4702 0.6180; C 0.5696 0.9185 0.5665; C 0.5245 0.9652 0.7753; C 0.4854 0.6910 0.6482; C 0.1859 0.9579 0.6115; C 0.9985 0.6579 0.4996; C 0.8805 0.8450 0.5376; H 0.3616 0.5482 0.9797; H 0.9725 0.3776 0.7326; H 0.2801 0.6352 0.7786; H 0.4711 0.4649 0.8588; H 0.7609 0.1613 0.7039; H 0.1871 0.7187 0.6686; H 0.4489 0.7998 0.0542; H 0.1994 0.4006 0.7912; H 0.1887 0.6054 0.9284; H 0.7083 0.0521 0.9648; H 0.6115 0.0334 0.0578; H 0.7705 0.0362 0.0734; H 0.2706 0.2663 0.9204; H 0.3208 0.2524 0.8066; H 0.2217 0.1031 0.8362; H 0.8811 0.6146 0.9728; H 0.0322 0.6253 0.0325; H 0.0237 0.7751 0.0380; H 0.3824 0.4046 0.6976; H 0.4355 0.3965 0.5857; H 0.4080 0.2670 0.6374; H 0.7762 0.4181 0.8205; H 0.6151 0.3720 0.8536; H 0.6265 0.2686 0.7452; H 0.7242 0.5317 0.5743; H 0.8398 0.5053 0.6444; H 0.6842 0.3641 0.5692; H 0.6131 0.8745 0.5115; H 0.4592 0.8710 0.5367; H 0.6138 0.0269 0.5751; H 0.5077 0.9203 0.8341; H 0.4264 0.9532 0.7431; H 0.5964 0.0748 0.8081; H 0.5265 0.6380 0.5973; H 0.4765 0.6548 0.7110; H 0.3821 0.6605 0.6105; H 0.2656 0.9509 0.6541; H 0.2114 0.9611 0.5402; H 0.1903 0.0549 0.6491; H 0.8938 0.5717 0.4778; H 0.0669 0.6217 0.5218; H 0.0250 0.6863 0.4344; H 0.7761 0.7712 0.5380; H 0.8963 0.9474 0.5738; H 0.8872 0.8347 0.4609"}, "gas": {"Bi(C9H15N2Si)3": {"search": "The learned potential OrbMol-v2 relaxed 32 shaken starts, with any groups turned, and no other isomer tried. DFT relaxed the shape that it has in the crystal's start, and the potential's lowest. They ended within 0.3 kJ/mol.", "ligand_atoms_at_bonding_distance": "Bi has 6 N", "dipole_D": 2.39, "symmetry_within_0.3_Å": {"symmetry_number": 3, "is_chiral": true}, "lowest_modes_cm-1": "16 16 30 31 31 40 40 46 53 58 58 59", "structure_Å": "Bi -0.353 -0.357 -0.322; Si 1.907 -1.321 2.539; Si 2.497 1.783 -1.553; Si -1.370 2.605 1.779; N 1.491 -1.875 -1.375; N -1.454 1.459 -1.841; N -1.780 -1.345 1.628; N 1.452 -1.278 0.841; N 0.794 1.379 -1.384; N -1.271 0.884 1.432; C 3.330 -3.886 -1.016; C -1.178 3.210 -3.941; C -3.755 -0.944 3.497; C 2.891 -3.165 0.082; C -0.047 2.768 -3.275; C -3.090 0.150 2.970; C 2.843 -3.606 -2.301; C -2.454 2.771 -3.562; C -3.438 -2.246 3.085; C 1.959 -2.109 -0.115; C -0.200 1.881 -2.172; C -2.051 -0.068 2.022; C 1.894 -2.595 -2.435; C -2.547 1.864 -2.507; C -2.447 -2.403 2.118; C 1.246 -2.260 -3.750; C -3.854 1.267 -2.065; C -2.078 -3.744 1.546; C 1.202 0.160 3.440; C 3.780 -1.217 2.768; C 1.266 -2.888 3.369; C 2.782 3.651 -1.537; C 3.207 1.061 -3.143; C 3.474 1.109 -0.106; C -2.984 3.333 1.132; C -1.225 2.959 3.630; C 0.057 3.514 0.976; H 4.057 -4.689 -0.874; H -1.069 3.902 -4.780; H -4.544 -0.785 4.237; H 3.255 -3.407 1.079; H 0.941 3.093 -3.593; H -3.360 1.158 3.276; H 3.179 -4.171 -3.172; H -3.350 3.110 -4.082; H -3.959 -3.114 3.492; H 0.199 -2.606 -3.757; H 1.229 -1.171 -3.909; H 1.769 -2.738 -4.589; H -3.911 0.208 -2.369; H -4.709 1.795 -2.508; H -3.943 1.296 -0.968; H -2.451 -3.831 0.511; H -0.985 -3.863 1.508; H -2.509 -4.565 2.134; H 1.443 1.104 2.926; H 0.112 0.108 3.559; H 1.655 0.201 4.446; H 4.353 -2.023 2.289; H 4.167 -0.261 2.383; H 3.999 -1.253 3.849; H 0.168 -2.859 3.440; H 1.547 -3.803 2.823; H 1.667 -2.973 4.393; H 2.469 4.085 -0.575; H 3.863 3.838 -1.650; H 2.266 4.207 -2.333; H 3.252 -0.038 -3.076; H 4.234 1.428 -3.309; H 2.611 1.323 -4.032; H 3.028 1.399 0.859; H 3.561 0.014 -0.123; H 4.491 1.534 -0.147; H -3.869 2.773 1.473; H -3.099 4.377 1.469; H -2.987 3.334 0.030; H -0.245 2.635 4.013; H -1.997 2.488 4.255; H -1.298 4.050 3.781; H 1.026 3.052 1.222; H -0.029 3.561 -0.117; H 0.070 4.547 1.363"}}}, "run_times": ["r²SCAN single point on a molecule, to choose its spin, in VASP (82 atoms): 58 s on 32 vCPUs (AMD EPYC).", "rev-vdW-DF2 relaxation of a crystal and its cell in VASP (164 atoms): 1,263 s on 16 vCPUs (Intel Xeon).", "rev-vdW-DF2 force constants of a crystal by finite differences in VASP, 6 runs (164 atoms): 4,436 to 6,906 s each on 16 vCPUs (AMD EPYC, Intel Xeon).", "phonons and free energies from the force constants, in Phonopy (164 atoms): 5 s on 4 vCPUs (AMD EPYC).", "single points on a crystal, up to r²SCAN+rVV10, in VASP (164 atoms): 778 s on 16 vCPUs (Intel Xeon).", "single points on a crystal, up to PBE0, in VASP (164 atoms): 5,672 s on 16 vCPUs (Intel Xeon).", "rev-vdW-DF2 single point on a molecule in its crystal's shape, in VASP (82 atoms): 322 s on 32 vCPUs (AMD EPYC).", "a search of a molecule's shapes, with the learned potential OrbMol-v2 (82 atoms): 292 s on 8 vCPUs (Intel Xeon).", "rev-vdW-DF2 relaxation of a molecule in VASP, 2 runs (82 atoms): 689 to 878 s each on 32 vCPUs (AMD EPYC).", "rev-vdW-DF2 force constants of a molecule by finite differences in VASP, 7 runs (82 atoms): 1,146 to 1,856 s each on 32 vCPUs (AMD EPYC, Intel Xeon).", "single points on a molecule, up to r²SCAN+rVV10, in VASP (82 atoms): 472 s on 32 vCPUs (AMD EPYC).", "single points on a molecule, up to PBE0, in VASP (82 atoms): 2,134 s on 32 vCPUs (AMD EPYC)."]}